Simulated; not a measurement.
{"material": "amorphous SiO₂/largely crystalline HfO₂ with an oxide layer of 50% Dy and 50% Ti", "family": "dipole layers between amorphous silica and largely crystalline hafnia", "design": {"dopant": "Dy", "codopant": "Ti", "share": 50}, "added_cations_1e14_per_cm2": {"Dy": 3.63, "Ti": 3.63}, "method": "Learned potentials made this structure. NEP89 quenched the two films, and PET-MAD relaxed them, and then, with every mass set to 25 u, melted the middle of the stack at 5000 K, held it at 3200 K for 4.5 ps, cooled it to 1400 K in 9 ps and then to 100 K, and relaxed it. r²SCAN in our DFT code at 500 eV (PAW, Γ point, dipole correction) then relaxed it for up to 12 steps, towards 0.12 eV/Å. Atoms tagged 0 stayed where the potentials put them, and those tagged 2 moved as one body. The undoped stacks' and crystalline oxides' values were calculated beforehand in our DFT code, with the same PAW files. A threshold shift is the vacuum step of a blank, which is the same stack with a layer of HfO₂, less this stack's. The learned potential is poor for open 4f shells, so it melted Y in place of Dy, and only the DFT relaxation tells the two apart. There Dy is trivalent, with its 4f electrons held in the core, so their levels are left out of the gap.", "check_against_measurements": "This method missed its check: for six elements, differences between mean shifts were 0.32 V off, where 0.25 was allowed and predicting no change gives 0.44. That supports a large change's direction, and not its size. The other quantities are unchecked. Measured with Dy alone, in other stacks: about −0.25 V from a 1 nm cap, of which an unknown share reached the interface (Van Elshocht et al., Journal of Vacuum Science and Technology B 27, 209, 2009). Measured with Ti alone, in other stacks: about +0.25 V for 1 nm of its oxide (Maeng et al., Applied Physics Letters 96, 082905, 2010).", "limits": "There is no silicon channel, gate metal or fixed charge, and the layer was put at the interface by hand. The potentials have no explicit long-range electrostatics. PET-MAD's energies favour large dipoles more than r²SCAN's do, so it probably exaggerates differences between layers. The slab's free faces can set its gap. The melt's height is fixed by an assumed volume for each oxide, which the added thickness mostly repeats.", "note": "This is one small glass. Its step scatters from glass to glass by 0.6 to 1.2 V, depending on the layer, so only the mean of many is a prediction. A state's shares are as our DFT code divides it among the atoms, and another division would give other shares.", "caution": "Some of these results are doubtful; see the notes after them.", "zero_of_the_shifts": "The blank only adds HfO₂ to HfO₂, which should shift nothing, yet its vacuum step lies 0.26 ± 0.05 V from that of the stack with no layer, for an unknown cause. So the zero of these shifts is unsure by about that much, and those from the blank were mostly more negative than the measured ones. This layer's mean shift is negative from the blank and positive from the stack with no layer, so the calculation doesn't show which way it moves a threshold.", "threshold_shift_of_all_cells_V": {"mean": -0.219, "standard_error": 0.068, "cells": 127, "mean_from_the_stack_with_no_layer": 0.053}, "r2SCAN": {"vacuum_step_hafnia_less_silica_eV": -0.985, "slab_gap_eV": 3.125, "highest_filled_state_shares": {"O": 0.95, "Si": 0.0, "Hf": 0.05, "Dy": 0.0, "Ti": 0.0}, "lowest_empty_state_shares": {"O": 0.22, "Si": 0.01, "Hf": 0.04, "Dy": 0.0, "Ti": 0.73}, "threshold_shift_V": -0.585, "largest_force_left_eV_per_angstrom": 0.104, "dopants": {"Dy": {"effective_coordination_number": 5.13, "oxygen_bond_angstrom": 2.256, "share_of_its_oxygens_on_Si": 0.25, "share_of_its_oxygens_on_Hf": 0.7}, "Ti": {"effective_coordination_number": 4.61, "oxygen_bond_angstrom": 1.886, "share_of_its_oxygens_on_Si": 0.17, "share_of_its_oxygens_on_Hf": 0.78}}, "Si_O_Si_bridges": 44, "oxygens_on_one_Si": 8, "O_O_bonds": 0}, "structure_from_the_learned_potentials": {"cell_angstrom": [10.5, 10.5, 29.0], "elements": "O Si Si O O Si Si O O Si O O O O O O Si Si O O O O O Si O O O O O Si O O Si Si Si O O O O O Si O Si O O Si O Si O O O O O O Si Si Si O Si O Si O O O O O Si Si Si O O O O O O O Hf O O Hf Hf O Hf O Hf O O Hf O O O Hf O O Hf O Hf O O Hf O O O O Hf O O O Hf Hf O O O Hf O Hf O Hf O O O Hf O Hf O Hf O O O Hf O O Hf O O Hf O Hf O O O Hf O O O Dy O O O O Dy Ti O O O O O O Dy O Dy Ti O O Ti Ti", "tags": "0111011010010010000011001111000001011000110100110100011000110100110110001221211212112121121222211112112222122112222121112112211212111221221121221111111111111111111111", "positions_angstrom": [[3.617, 1.126, 7.338], [8.219, 0.804, 11.907], [5.775, 2.503, 11.581], [0.226, 1.329, 9.889], [2.63, 7.328, 5.512], [6.877, 5.33, 11.601], [1.428, 1.93, 10.811], [6.095, 4.151, 5.749], [8.736, 7.534, 10.957], [1.507, 3.139, 6.134], [9.418, 0.23, 5.965], [2.876, 8.239, 12.635], [2.141, 4.634, 5.895], [0.182, 6.115, 5.957], [6.089, 2.703, 10.033], [10.441, 2.784, 5.802], [6.279, 2.517, 5.939], [1.749, 6.162, 6.288], [7.219, 9.412, 6.817], [8.988, 1.961, 7.888], [8.96, 7.713, 13.827], [9.29, 1.643, 12.723], [2.459, 2.173, 5.238], [8.832, 9.543, 6.918], [6.34, 3.898, 12.246], [4.741, 8.573, 10.926], [1.969, 8.011, 10.087], [1.942, 6.052, 12.192], [9.32, 8.074, 6.522], [2.61, 7.685, 8.607], [4.846, 8.746, 6.278], [6.202, 2.205, 7.538], [6.778, 5.261, 6.739], [9.214, 8.318, 12.333], [9.443, 6.507, 6.893], [8.407, 9.725, 12.328], [4.231, 2.498, 11.991], [1.699, 2.822, 7.729], [9.465, 6.393, 8.525], [7.808, 2.2, 5.487], [0.728, 4.914, 11.885], [5.759, 6.186, 10.752], [3.26, 8.761, 6.055], [0.115, 5.723, 10.625], [5.09, 1.649, 5.222], [9.194, 1.832, 6.264], [2.729, 1.748, 9.844], [1.706, 7.643, 11.655], [9.324, 9.931, 8.417], [8.078, 5.089, 10.523], [3.969, 6.852, 8.921], [2.619, 8.9, 7.533], [6.53, 4.688, 8.239], [6.691, 1.334, 12.242], [4.358, 8.955, 12.437], [3.077, 2.262, 8.365], [6.088, 8.315, 7.184], [6.265, 6.781, 6.694], [9.183, 6.211, 10.103], [8.255, 0.914, 10.285], [3.602, 1.123, 5.707], [1.714, 1.153, 12.205], [8.343, 5.433, 6.394], [1.749, 6.509, 7.895], [0.346, 8.355, 12.146], [10.247, 4.906, 13.162], [5.746, 3.326, 8.616], [9.355, 0.926, 9.114], [5.171, 7.43, 9.88], [5.972, 8.356, 8.817], [3.092, 10.142, 5.205], [4.138, 3.494, 8.465], [5.547, 1.077, 18.438], [0.243, 7.926, 21.772], [0.292, 9.678, 23.727], [6.581, 9.819, 20.117], [1.658, 9.676, 22.252], [4.014, 7.803, 18.913], [3.512, 10.251, 17.35], [6.906, 2.669, 22.27], [5.89, 5.325, 16.624], [5.495, 0.924, 21.782], [4.832, 1.191, 16.554], [1.487, 2.65, 20.046], [9.498, 4.42, 23.362], [5.92, 3.15, 16.386], [8.35, 9.674, 23.792], [8.059, 4.593, 19.652], [9.672, 3.439, 18.749], [8.018, 4.419, 21.984], [4.506, 5.334, 18.219], [6.906, 6.17, 22.27], [3.093, 9.674, 23.786], [8.352, 6.173, 23.792], [1.657, 2.675, 22.249], [2.444, 0.368, 14.728], [2.82, 6.591, 17.277], [4.87, 7.035, 16.198], [6.046, 10.271, 15.922], [6.91, 9.671, 22.266], [7.428, 6.464, 15.865], [9.287, 0.209, 19.227], [5.536, 2.669, 23.743], [5.491, 4.419, 21.784], [1.656, 6.176, 22.252], [2.772, 7.926, 21.968], [2.346, 5.898, 20.061], [8.021, 7.921, 21.978], [9.496, 7.922, 23.362], [4.477, 6.246, 19.953], [1.035, 7.612, 17.606], [5.492, 7.915, 21.783], [8.351, 2.669, 23.795], [9.498, 0.923, 23.361], [5.537, 6.168, 23.743], [9.732, 6.923, 17.537], [0.241, 4.425, 21.77], [0.677, 0.81, 19.642], [1.601, 4.818, 17.704], [9.782, 5.445, 16.197], [0.294, 2.675, 23.728], [0.886, 4.527, 19.476], [6.626, 5.978, 20.112], [4.239, 4.423, 23.364], [5.536, 9.672, 23.733], [8.768, 5.697, 14.347], [9.687, 5.924, 19.31], [2.775, 0.924, 21.966], [2.232, 2.914, 14.221], [4.24, 7.922, 23.364], [8.004, 3.766, 14.917], [2.551, 7.916, 15.633], [7.36, 0.916, 19.306], [2.771, 4.428, 21.968], [0.292, 6.173, 23.728], [1.935, 9.735, 16.212], [0.246, 0.929, 21.77], [4.241, 0.922, 23.363], [8.796, 8.7, 17.191], [7.283, 2.753, 20.133], [8.023, 0.922, 21.975], [8.994, 3.366, 16.771], [3.094, 2.675, 23.779], [3.094, 6.176, 23.783], [7.538, 4.654, 17.769], [6.617, 8.407, 15.215], [10.366, 10.271, 15.497], [1.191, 3.489, 11.288], [7.343, 5.998, 12.956], [0.225, 2.801, 15.978], [4.282, 9.929, 19.431], [6.121, 3.306, 14.576], [4.254, 10.492, 12.699], [3.134, 2.48, 16.794], [4.888, 1.921, 14.489], [5.236, 8.127, 13.52], [8.349, 1.418, 17.179], [0.802, 0.227, 17.714], [0.415, 1.49, 14.092], [1.997, 9.96, 20.109], [3.692, 6.605, 14.229], [3.39, 1.505, 13.327], [5.336, 4.906, 14.638], [2.853, 5.272, 15.695], [9.508, 10.412, 17.131], [2.057, 3.559, 15.99]]}, "structure_after_r2SCAN": {"cell_angstrom": [10.5, 10.5, 29.0], "elements": "O Si Si O O Si Si O O Si O O O O O O Si Si O O O O O Si O O O O O Si O O Si Si Si O O O O O Si O Si O O Si O Si O O O O O O Si Si Si O Si O Si O O O O O Si Si Si O O O O O O O Hf O O Hf Hf O Hf O Hf O O Hf O O O Hf O O Hf O Hf O O Hf O O O O Hf O O O Hf Hf O O O Hf O Hf O Hf O O O Hf O Hf O Hf O O O Hf O O Hf O O Hf O Hf O O O Hf O O O Dy O O O O Dy Ti O O O O O O Dy O Dy Ti O O Ti Ti", "tags": "0111011010010010000011001111000001011000110100110100011000110100110110001221211212112121121222211112112222122112222121112112211212111221221121221111111111111111111111", "positions_angstrom": [[3.617, 1.126, 7.338], [8.205, 0.856, 11.882], [5.778, 2.553, 11.561], [0.209, 1.353, 9.88], [2.63, 7.328, 5.512], [6.888, 5.379, 11.586], [1.415, 1.976, 10.773], [6.095, 4.151, 5.749], [8.738, 7.595, 10.922], [1.507, 3.139, 6.134], [9.418, 0.23, 5.965], [2.88, 8.324, 12.586], [2.141, 4.634, 5.895], [0.182, 6.115, 5.957], [6.127, 2.72, 10.022], [10.441, 2.784, 5.802], [6.279, 2.517, 5.939], [1.749, 6.162, 6.288], [7.219, 9.412, 6.817], [8.988, 1.961, 7.888], [9.024, 7.766, 13.772], [9.276, 1.711, 12.675], [2.459, 2.173, 5.238], [8.832, 9.543, 6.918], [6.367, 3.942, 12.224], [4.724, 8.625, 10.874], [1.964, 8.047, 10.06], [1.969, 6.118, 12.167], [9.32, 8.074, 6.522], [2.61, 7.685, 8.607], [4.846, 8.746, 6.278], [6.202, 2.205, 7.538], [6.778, 5.261, 6.739], [9.23, 8.386, 12.284], [9.443, 6.507, 6.893], [8.402, 9.779, 12.305], [4.225, 2.615, 11.918], [1.699, 2.822, 7.729], [9.465, 6.393, 8.525], [7.808, 2.2, 5.487], [0.766, 4.968, 11.852], [5.744, 6.212, 10.755], [3.26, 8.761, 6.055], [0.13, 5.806, 10.628], [5.09, 1.649, 5.222], [9.194, 1.832, 6.264], [2.72, 1.737, 9.831], [1.711, 7.705, 11.626], [9.324, 9.931, 8.417], [8.089, 5.133, 10.515], [3.969, 6.852, 8.921], [2.619, 8.9, 7.533], [6.53, 4.688, 8.239], [6.682, 1.382, 12.233], [4.349, 9.062, 12.37], [3.077, 2.262, 8.365], [6.088, 8.315, 7.184], [6.265, 6.781, 6.694], [9.19, 6.255, 10.099], [8.234, 0.93, 10.262], [3.602, 1.123, 5.707], [1.691, 1.225, 12.174], [8.343, 5.433, 6.394], [1.749, 6.509, 7.895], [0.357, 8.44, 12.087], [10.286, 4.945, 13.127], [5.746, 3.326, 8.616], [9.346, 0.929, 9.109], [5.161, 7.45, 9.875], [5.972, 8.356, 8.817], [3.092, 10.142, 5.205], [4.138, 3.494, 8.465], [5.529, 1.218, 18.292], [0.276, 8.103, 21.566], [0.325, 9.855, 23.52], [6.62, 9.965, 19.916], [1.691, 9.853, 22.046], [4.066, 7.929, 18.744], [3.489, 10.347, 17.239], [6.94, 2.846, 22.064], [5.928, 5.43, 16.512], [5.528, 1.101, 21.576], [4.785, 1.271, 16.429], [1.538, 2.821, 19.856], [9.531, 4.597, 23.156], [5.918, 3.247, 16.291], [8.383, 9.85, 23.586], [8.101, 4.735, 19.495], [9.714, 3.556, 18.612], [8.051, 4.596, 21.777], [4.533, 5.457, 18.072], [6.939, 6.347, 22.064], [3.126, 9.851, 23.58], [8.385, 6.35, 23.586], [1.69, 2.852, 22.043], [2.487, 0.486, 14.659], [2.862, 6.724, 17.135], [4.925, 7.145, 16.062], [6.004, 10.359, 15.83], [6.943, 9.848, 22.059], [7.495, 6.576, 15.818], [9.309, 0.382, 19.055], [5.569, 2.846, 23.536], [5.524, 4.596, 21.578], [1.689, 6.353, 22.045], [2.806, 8.103, 21.762], [2.373, 6.071, 19.866], [8.054, 8.098, 21.772], [9.53, 8.099, 23.156], [4.529, 6.375, 19.789], [1.045, 7.788, 17.39], [5.525, 8.092, 21.577], [8.384, 2.846, 23.589], [9.532, 1.1, 23.154], [5.57, 6.345, 23.536], [9.748, 7.065, 17.374], [0.274, 4.602, 21.564], [0.701, 0.992, 19.448], [1.62, 4.985, 17.537], [9.834, 5.543, 16.09], [0.327, 2.852, 23.521], [0.923, 4.687, 19.306], [6.669, 6.144, 19.907], [4.273, 4.6, 23.158], [5.569, 9.849, 23.527], [8.806, 5.775, 14.279], [9.722, 6.064, 19.13], [2.808, 1.101, 21.76], [2.24, 3.034, 14.095], [4.273, 8.099, 23.158], [8.014, 3.871, 14.832], [2.627, 8.009, 15.485], [7.366, 1.072, 19.112], [2.804, 4.605, 21.762], [0.326, 6.35, 23.522], [1.928, 9.796, 16.086], [0.279, 1.106, 21.564], [4.274, 1.099, 23.156], [8.794, 8.836, 17.06], [7.302, 2.906, 19.945], [8.056, 1.099, 21.769], [9.024, 3.464, 16.658], [3.127, 2.852, 23.572], [3.127, 6.353, 23.577], [7.558, 4.728, 17.632], [6.618, 8.494, 15.138], [10.396, 10.346, 15.358], [1.211, 3.555, 11.208], [7.35, 6.088, 12.916], [0.251, 2.912, 15.861], [4.307, 10.06, 19.298], [6.136, 3.398, 14.5], [4.227, 10.604, 12.579], [3.124, 2.615, 16.679], [4.89, 2.02, 14.393], [5.255, 8.261, 13.443], [8.346, 1.531, 17.009], [0.815, 0.355, 17.546], [0.422, 1.588, 14.027], [2.01, 10.136, 19.917], [3.747, 6.677, 14.094], [3.382, 1.621, 13.258], [5.379, 5.017, 14.53], [2.925, 5.377, 15.574], [9.52, 10.53, 16.994], [2.073, 3.7, 15.86]]}, "notes_on_the_results": {"known_limit": "Where our DFT code holds a lanthanide's 4f shell in the core, it uses pslibrary's PAW files with an added f projector. That projector was set by agreement with VASP, so a repeat in VASP isn't wholly independent. "}, "run_times": ["melt and quench of 2 cells with the learned potential PET-MAD, 64 runs (166 atoms): 2,446 to 5,198 s each on 4 vCPUs (AMD EPYC, Intel Xeon).", "r²SCAN relaxation in our DFT code, 127 runs (166 atoms): 114 to 1,018 s each on 16 vCPUs (AMD EPYC, Intel Xeon).", "HSE06 single point in our DFT code, 4 runs (166 atoms): 541 to 1,932 s each on 16 vCPUs (AMD EPYC, Intel Xeon)."]}